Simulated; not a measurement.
{"formula": "CaV2O6", "space_group": "C2/m", "property": "refractive index and optical absorption", "method": {"name": "r²SCAN by independent particles, moved to HSE06's gap, without excitons, local fields, phonons or spin–orbit coupling", "program": "dft", "known_error": "In our tests on 54 crystals with direct gaps over 1.2 eV, it missed the refractive index measured below the gap by 3% on average, while Abbe numbers were about a quarter too high, and absorption near the edge was often only half the measured."}, "notes": ["The onsets share the error of HSE06's gap. In our tests on 35 oxides of early transition metals to which it gave over 4 eV, HSE06's gap was always wider than the measured one, mostly an edge of absorption, by 1.0 eV on average.", "Coordinates of k are in the reciprocal axes of the conventional cell.", "The remaining notes are on the crystal's structure and ground state.", "A crystal with this formula and space group has been made, but this one began from another, predicted structure, and needn't have the same arrangement of atoms.", "In our tests on thirteen oxides of pentavalent V, the gap in r²SCAN was from 13% narrower than the measured one to 30% wider, and more often wider."], "structure": {"cell": {"a": 9.358, "b": 3.579, "c": 7.126, "beta": 111.8}, "sites": [["Ca", "2a", 0, 0, 0], ["V", "4i", 0.1883, 0, 0.6384], ["O", "4i", 0.0308, 0, 0.6928], ["O", "4i", 0.3026, 0, 0.4349], ["O", "4i", 0.3318, 0, 0.8645]], "relaxed_in": "r²SCAN", "starting_structure": "a calculated one from the Alexandria database"}, "values": {"refractive_index_at_long_wavelengths": 2.19, "electronic_permittivity": 4.79, "refractive_index_at_589_nm": 2.28, "refractive_index_at_589_nm_by_polarisation": {"nearly perpendicular to the ab plane": 2.16, "along b": 2.27, "at 7° from a": 2.4}, "birefringence_at_long_wavelengths": 0.21, "birefringence_at_589_nm": 0.242, "abbe_number": 18, "onset_of_direct_absorption_at_1_per_μm_eV": 4.24, "onset_above_band_gap_eV": 0.12, "onset_of_direct_absorption_at_10_per_μm_eV": 4.36, "direct_absorption_at_589_nm_per_μm": 0, "efficiency_of_an_ideal_solar_cell_0.5_μm_thick_by_direct_absorption_percent": 0.0}, "ground_state": {"method": "r²SCAN", "program": "dft", "energy_above_hull_meV_per_atom": 7, "magnetic_order": "none"}, "notes_on_the_results": {"notes": ["Every transition is moved up by 1.18 eV, which makes the least direct gap 4.24 eV, as in HSE06. The band gap in HSE06 is 4.12 eV, and without phonons nothing is absorbed between the two.", "The transition across r²SCAN's least direct gap, at a point near k = (0.53, 0.35, 0.05), is weak: its Kane energy 2|p|²/m is 0.25 eV, as a mean over polarisations. No transition at that point up to 3.0 eV higher has a mean Kane energy of 1 eV.", "Some polarisation reaches 1 per μm at 4.24 eV, and at 4.36 eV all of them do, a spread of 0.12 eV. The first polarisation lies at 10° from a and the last along b, 90° apart.", "Up to 11 eV, the mean ε₂, smoothed, has peaks of 8.4 at 4.9 eV, 5.5 at 7.0 eV and 5.8 at 8.0 eV.", "The remaining notes are on the crystal's structure and ground state.", "The crystal lies 7 meV per atom above another structure of this formula, one from the Materials Project in space group C2/m too but 14% larger in volume."]}, "run_times": {"this_property": ["HSE06 single point with band energies (9 atoms, 100 k-points, bands at 3 k-points): 15 s on 16 vCPUs (AMD EPYC).", "r²SCAN single point with independent-particle optics, 2 runs (9 atoms, 144 k-points): 12 s (1 k-point for the optics, 30 empty bands) and 4.2 min (41 empty bands) on 4 vCPUs (AMD EPYC).", "Together these used 22 vCPU-minutes."]}}